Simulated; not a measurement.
{"step": "Ni(cyclo[CCHCHCHCH])(NO)* → Ni(NO)* + cyclo[CCHCHCHCH]*", "face": "Ni₂Al₃(10-11)", "about": "Part of a network of reactions for the thermal atomic layer deposition of Ni2Al3 on itself. The slab was cut from the crystal at rev-vdW-DF2's lattice (a = 4.023, c = 4.895 Å), and is 8.5 Å thick, with its lowest 56% of atoms held and Al outermost. In rev-vdW-DF2 it had the lowest surface energy of 27 endings of 9 low-index faces that aren't polar, each in its smallest cell, at chemical potentials midway between those of the film's equilibria with its two neighbouring solids. In rev-vdW-DF2's tests of this slab with Cl, CO and an adatom, a finer k-mesh than the energies' moved an energy of adsorption by up to 0.01 eV (0.9%), a wider cell (where the site was the same) by 0.01 eV (0.9%), and more held layers by 0.04 eV (2.9%), where the percentages are of those energies' mean size.", "method": "Plane-wave PAW DFT in our DFT code. rev-vdW-DF2 made the structures and vibrations, from starts that learned potentials proposed, and r²SCAN+rVV10, optB88-vdW and RPBE are single points on those structures. optB88-vdW is close kin to rev-vdW-DF2, so their agreement shows little, and RPBE has no dispersion, so it binds large fragments too weakly. A star marks what is adsorbed. Each fragment is alone in its cell on a clean face, where a film that grows is crowded and rough. Energies are electronic, with no zero-point energy unless they say so. The slab is Al60Ni30, with its lowest 50 atoms held, in a cell of 1.21 nm² by 25 Å, with a dipole correction. Its k-mesh is 2×2 shifted for structures and 3×3 for energies, which are extrapolated from a Gaussian smearing of 0.2 eV. Each energy had a search for lower electronic states. rev-vdW-DF2's also tested for a magnet, and the other methods have spin only where it found one. Wavenumbers are with the slab held still, so by the reduced mass the stretch of a bond to one of its atoms is too low, by up to about half where that atom is much the lighter. Reactants and products are each at their lowest found, and apart, from runs that aren't among those timed here. Atoms count as bonded within 1.22 times the sum of their covalent radii plus 0.1 Å, and hollows of different stacking aren't told apart.", "search": "The learned potential PET-MAD began 32 scans, and refined the lowest, which it also tried at 24 other places. Another learned potential climbed from 32 copies of the lowest tops. DFT tried 1 of the lowest paths, and a lower one may exist. Moves between sites and conformers are taken to be faster than the step. One calculator jumped between all these structures, which is the likely cause of any warning on its trajectory's energy.", "known_errors": ["Against 15 barriers of small molecules on Ru, Rh, Ir and NiAl, derived from measurements (three are those of functionals that match molecular beams, one of them RPBE), the mean absolute error was 0.41 eV (46% of the mean size) in rev-vdW-DF2, 0.50 (55%) in r²SCAN+rVV10, 0.35 (39%) in optB88-vdW and 0.16 (18%) in RPBE. On average rev-vdW-DF2 put the 7 from the gas 0.56 eV (77%) too low, the 5 splittings on the surface 0.29 eV (31%) too low and the 3 recombinations 0.28 eV (22%) too high. In rev-vdW-DF2, 29 differences between them of over 0.2 eV (0.87 on average) were 58% off, and 86% had the right sign. So rev-vdW-DF2 missed our pass mark (0.2 eV and 25%, with differences under 50% off and 85% right in sign). RPBE met it. Trends between faces are barely tested. No measured case had a halogen, a precursor or a large ligand, or was on Mo or a silicide.", "In all 26 whole reactions that were checked against tabulated enthalpies (of metal halides, carbonyls and RuO₄), all four methods put the way from the gaseous precursor to the film too far uphill, by a mean 1.6 to 1.9 eV a molecule (47% to 57% of the mean size). Their spread doesn't show this error, and how it's shared among the steps is unknown.", "A random 162 steps were searched again on PET-MAD alone, about three times as hard and from another seed. In rev-vdW-DF2 its top was over 0.1 eV lower (about 14% of a typical barrier) in 24, and that much higher in 11. Only 10 of the lower ones were converged saddles that lead to the products, and those were at most 0.5 eV lower.", "As a test of the program alone, VASP made r²SCAN+rVV10 single points on the same structures for 1099 steps of smaller fragments without spin. Its barriers differed from our DFT code's by a mean 0.004 eV (0.6% of their mean size), and by at most 0.03."], "outcome": "The top is a saddle that was converged on DFT's forces, with a negative curvature along its mode. DFT relaxations from its two sides gave the structures before and after it. Those could stop at 0.05 eV/Å, so either may be a shelf and no true minimum. It's the highest point of a path of several stages, not all of which DFT followed.", "top_above_the_reactants_eV": {"rev-vdW-DF2": 1.47, "r²SCAN+rVV10": 1.72, "optB88-vdW": 1.43, "RPBE": 1.52, "range": "0.29 eV, 19% of their mean size (0.29 eV without RPBE)"}, "reaction_energy_eV": {"rev-vdW-DF2": -0.47, "r²SCAN+rVV10": -0.36, "optB88-vdW": -0.55, "RPBE": -0.46, "range": "0.19 eV, 41% of their mean size (0.19 eV without RPBE)", "signs": "agree"}, "rates": {"about": "By transition-state theory, at kT/h over the highest in free energy of the top and the two sides, with no tunnelling, diffusion or count of equivalent paths. Where two fragments meet, a constant is per site, and is to be multiplied by both coverages. The adsorbate's atoms vibrate harmonically on a rigid slab, with imaginary modes and those under 50 cm⁻¹ raised to that, which understates the entropy of what is loosely bound.", "°C": [200, 300, 400], "forward": {"rev-vdW-DF2_zero_point_change_to_the_top_eV": -0.05, "rev-vdW-DF2_prefactor_over_the_top_at_300_°C_per_s": "1.4e+13", "log10_rate_constant_per_s": {"rev-vdW-DF2": [-2.1, 0.6, 2.5], "r²SCAN+rVV10": [-4.7, -1.6, 0.7], "optB88-vdW": [-1.6, 1.0, 2.8], "RPBE": [-2.6, 0.2, 2.2], "range": [3.1, 2.6, 2.1], "range_without_RPBE": [3.1, 2.6, 2.1]}}, "backward": {"rev-vdW-DF2_zero_point_change_to_the_top_eV": 0.01, "rev-vdW-DF2_prefactor_over_the_top_at_300_°C_per_s": "9.4e+12", "log10_rate_constant_per_s": {"rev-vdW-DF2": [-7.8, -4.2, -1.6], "r²SCAN+rVV10": [-9.2, -5.3, -2.6], "optB88-vdW": [-8.2, -4.5, -1.9], "RPBE": [-8.1, -4.5, -1.9], "range": [1.4, 1.1, 1.0], "range_without_RPBE": [1.4, 1.1, 1.0]}}}, "in_rev-vdW-DF2": {"apart": {"Ni(cyclo[CCHCHCHCH])(NO)*": "Ni to 2 Al; C to 1 Al; N to 3 Al; O to 1 Al", "Ni(NO)*": "Ni to 4 Al and 1 Ni; N to 3 Al; O to 1 Al", "cyclo[CCHCHCHCH]*": "C to 1 Al (×3)"}, "along_the_path": {"before": {"eV_against_the_top_on_the_structures_mesh": -1.35, "parting_Ni1–C3_Å": 2.14, "bonded": "Ni to 2 Al; C to 1 Al (×2); N to 2 Al; O to 1 Al"}, "top": {"eV_against_the_top_on_the_structures_mesh": 0.0, "parting_Ni1–C3_Å": 2.83, "bonded": "Ni to 4 Al; C to 1 Al (×2); N to 2 Al; O to 1 Al"}, "after": {"eV_against_the_top_on_the_structures_mesh": -2.49, "parting_Ni1–C3_Å": 4.9, "bonded": "Ni to 8 Al and 1 Ni; C to 1 Al (×2); N to 3 Al; O to 2 Al"}}, "at_the_top": {"bonds_to_the_slab_Å": {"Ni1–Al(s)": [2.24, 2.31, 2.44, 2.65], "C2–Al(s)": [1.98], "C9–Al(s)": [2.12], "N11–Al(s)": [1.9, 2.12], "O12–Al(s)": [1.79]}, "own_bonds_Å": {"C2–C3": 1.4, "C3–C5": 1.43, "C5–C7": 1.39, "C2–C9": 1.47, "C7–C9": 1.46, "Ni1–N11": 1.86, "N11–O12": 1.46}, "bader_charge_e": -3.93, "bader_charges_e": {"Ni1": -0.69, "C2": -0.68, "C3": -0.08, "C5": -0.07, "C7": -0.14, "C9": -0.51, "N11": -1.03, "O12": -0.89}, "work_function_eV": {"clean": 3.87, "with_it": 4.54}, "largest_move_of_a_slab_atom_Å": 0.89, "wavenumbers_cm-1": "89i 59 82 119 154 168 179 217 221 240 351 370 501 527 564 623 685 746 769 803 816 829 877 976 992 1049 1082 1165 1229 1327 1352 1433 3001 3069 3095 3126", "structure_Å": "Ni1 0.00 0.00 0.69; C2 -0.87 3.21 2.08; C3 -0.78 1.92 2.62; H4 -1.61 1.21 2.71; C5 0.57 1.62 3.01; H6 0.91 0.69 3.46; C7 1.36 2.74 2.72; H8 2.39 2.88 3.03; C9 0.50 3.76 2.14; H10 0.66 4.81 2.41; N11 0.86 -1.43 1.50; O12 0.00 -2.56 1.86; Al(s) 2.10 -1.48 0.05; Al(s) -1.87 0.92 -0.31; Al(s) 1.70 1.35 0.16; Al(s) -0.51 -2.33 0.16; Al(s) -1.85 3.51 0.39; Al(s) 0.97 4.07 0.09"}}, "notes_on_the_results": {"doubts": ["Ni(NO)* has a ligand that touches its Ni only by another atom than the usual N, which is 3.09 Å away.", "The top moves an atom of the slab by 0.89 Å, so it doesn't simply lie on the face as that was cut.", "The minimum just after the top lies 0.61 eV below the products apart, so the way back from there is that much higher."]}, "run_times": ["a search for a fragment's poses with the learned potential PET-MAD (102 atoms): 1,236 s on 16 vCPUs (AMD EPYC).", "a search for a step's saddles with the learned potential PET-MAD (102 atoms): 4,283 s on 16 vCPUs (Intel Xeon).", "rev-vdW-DF2 search for a saddle and its ends in our DFT code, with the learned potential PET-MAD choosing the steps, 2 runs (102 atoms): 276 to 2,208 s each on 16 vCPUs (AMD EPYC).", "rev-vdW-DF2 relaxation of a slab in our DFT code (90 atoms): 31 s on 16 vCPUs (AMD EPYC).", "rev-vdW-DF2 single point on a slab in our DFT code, with a search for lower electronic states, 3 runs (90 to 102 atoms): 43 to 650 s each on 16 vCPUs (Intel Xeon).", "r²SCAN+rVV10 single point on a slab in our DFT code, with a search for lower electronic states, 2 runs (90 to 102 atoms): 115 to 135 s each on 16 vCPUs (AMD EPYC).", "optB88-vdW single point on a slab in our DFT code, with a search for lower electronic states, 2 runs (90 to 102 atoms): 32 to 38 s each on 16 vCPUs (AMD EPYC).", "RPBE single point on a slab in our DFT code, with a search for lower electronic states, 2 runs (90 to 102 atoms): 42 to 58 s each on 16 vCPUs (AMD EPYC).", "searches for saddles and their ends with a learned potential, and not DFT (102 atoms): 19 s on one shared H100.", "rev-vdW-DF2 force constants of an adsorbate by finite differences in our DFT code, 2 runs (102 atoms): 873 to 1,148 s each on 16 vCPUs (Intel Xeon)."]}